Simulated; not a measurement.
{"material": "amorphous Ni₄₅P₂₃Si₁₈Cu₁₄", "nominal_atomic_percent": {"Cu": 14.0, "Ni": 45.0, "P": 23.0, "Si": 18.0}, "how_its_cells_were_made": "The learned potential PET-MAD-S 1.6 cooled 6 melts of about 100 atoms (starting temperature 1300 to 1500 K) at 14 to 16 K/ps, with its pressure corrected to DFT's, to 45% of their starting temperature, and then to 300 K in a few ps. VASP, in r²SCAN at one k-point, without spin, then relaxed each glass's atoms and volume at 0 K. So fast a quench leaves more disorder than a real glass has, and the composition may really crystallise or unmix.", "cell": "Number 6 of 6. One cell's values scatter about the glass's.", "atoms_in_the_cell": {"Cu": 14, "Ni": 46, "P": 24, "Si": 18}, "structure": {"method": "A learned potential's quench, relaxed in r²SCAN by VASP.", "cubic_cell_side_angstrom": 10.779, "positions_angstrom": {"Cu": [[8.65, 0.94, 2.69], [6.37, 5.77, 2.0], [5.63, 10.58, 2.16], [7.93, 3.86, 2.51], [1.94, 7.2, 0.5], [2.66, 6.17, 9.03], [8.63, 5.62, 6.26], [0.03, 7.7, 6.76], [0.11, 2.41, 4.3], [2.67, 0.22, 8.25], [2.09, 6.21, 6.59], [3.04, 5.95, 4.28], [0.86, 5.46, 2.54], [0.85, 2.54, 0.98]], "Ni": [[9.89, 4.9, 4.24], [3.88, 0.6, 3.89], [5.82, 2.78, 7.53], [5.55, 6.4, 4.3], [10.02, 6.38, 10.54], [7.15, 3.11, 0.23], [0.91, 2.31, 6.8], [0.5, 9.04, 4.7], [3.97, 8.01, 9.92], [9.15, 6.04, 2.11], [2.82, 3.79, 5.9], [6.55, 9.62, 6.77], [9.51, 7.42, 4.3], [7.59, 7.3, 0.29], [7.85, 9.68, 0.84], [3.96, 8.54, 4.1], [5.98, 8.27, 2.61], [4.92, 3.62, 9.74], [8.41, 7.97, 7.41], [3.99, 10.06, 6.19], [3.71, 8.82, 1.52], [4.82, 6.98, 7.82], [10.0, 9.54, 2.54], [0.5, 9.48, 8.49], [4.13, 5.63, 0.54], [6.68, 10.52, 9.33], [1.05, 2.76, 9.29], [7.23, 8.3, 4.77], [10.33, 8.96, 0.04], [7.37, 6.16, 8.7], [10.16, 4.18, 8.04], [3.29, 2.65, 8.09], [1.43, 9.82, 1.45], [8.9, 10.37, 7.7], [3.49, 2.51, 2.28], [1.59, 0.46, 5.06], [1.82, 7.7, 2.99], [5.22, 1.61, 0.61], [0.89, 0.47, 10.19], [9.08, 1.99, 7.32], [6.19, 5.08, 6.47], [9.08, 0.6, 10.03], [4.31, 10.35, 10.29], [5.71, 1.04, 5.57], [2.97, 1.76, 10.47], [8.18, 0.49, 5.33]], "P": [[5.67, 9.85, 4.52], [2.26, 9.82, 3.45], [0.73, 7.42, 9.2], [2.36, 2.4, 4.21], [9.6, 6.29, 8.29], [5.64, 6.64, 10.03], [10.38, 4.1, 10.29], [10.21, 3.62, 2.46], [8.81, 2.83, 9.44], [6.97, 4.05, 9.01], [0.03, 0.8, 8.18], [10.15, 0.15, 4.38], [7.26, 0.97, 0.71], [3.54, 7.88, 6.19], [7.27, 2.19, 4.06], [4.68, 4.51, 5.0], [0.76, 6.56, 4.71], [10.72, 7.56, 1.76], [6.54, 7.23, 6.58], [4.22, 6.87, 2.47], [2.57, 4.38, 1.62], [10.36, 0.35, 1.08], [7.08, 0.92, 7.39], [9.89, 3.6, 6.0]], "Si": [[5.79, 8.81, 0.34], [1.75, 9.44, 6.59], [4.2, 4.7, 7.62], [3.31, 0.39, 1.5], [5.23, 3.77, 1.32], [4.79, 9.35, 8.23], [4.88, 1.41, 9.15], [8.12, 5.12, 0.31], [9.14, 9.23, 5.68], [3.5, 1.53, 6.19], [7.75, 5.96, 4.02], [8.2, 8.12, 2.54], [2.2, 9.38, 10.12], [2.72, 4.03, 10.12], [1.6, 4.34, 7.79], [5.1, 2.6, 3.8], [7.5, 3.25, 6.01], [8.46, 8.95, 9.48]]}}, "density": {"method": "The volume that VASP's r²SCAN gave after the learned potential's quench.", "known_error": "Against 31 measured amorphous metals it was 3% high on average, and its root-mean-square error in a change was 9%.", "g_per_cm3": 6.41}, "resistivity": {"method": "Calculated by the Kubo–Greenwood formula, in r²SCAN without spin, by our plane-wave PAW DFT code, at 500 eV on a shifted 3×3×3 mesh. The formula's delta function is broadened to a half-width of 0.1 eV at 1/e of its height. The conductivity is averaged over the axes. The structure is VASP's relaxed one, with no thermal motion, so the temperature enters only by the Fermi function. Spin–orbit coupling, localisation beyond the cell, and a real sample's impurities, voids and surfaces are left out.", "known_error": "It narrowly missed our bar on 93 measured amorphous metals with under 40% of Mn, Fe and Co. It was about 10% low on average, and the root-mean-square error of the logarithm was 26% (32% among films), against 53% for one constant. By a split made afterwards, the 71 that are based on transition metals give 21% against 28%, with 83% of clearly different pairs in the right order, where our bar is 85%. All ten that measure over 300 µΩ cm came out at 0.4 to 0.7 of that. Only one of the 93 held nitrogen, and none was a boride or phosphide of an early transition metal.", "cautions": ["Some of these results are doubtful; see the notes after them."], "at_300_k_microohm_cm": 170.0, "at_other_broadenings_microohm_cm": {"0.05 eV": 185.0, "0.2 eV": 161.0, "0.4 eV": 165.0}, "notes_on_the_results": {"cautions": ["In this cell, the program found no broadening at which the conductivity is level at 300 K.", "Among the checked alloys that were calculated at 100 to 200 µΩ cm, one constant did as well as this method (22%), so a small difference from another such alloy may not be real."]}}, "density_of_states": {"method": "Our sums over the same levels, in r²SCAN without spin, by our plane-wave PAW DFT code, each broadened by exp(−x²/s²) with s = 0.15 eV, and counting both spins.", "known_error": "It wasn't checked against measurements. A measured Sommerfeld coefficient is larger than the bare one, by the electrons' coupling to vibrations and spins.", "at_the_fermi_level_per_ev_and_atom": 0.38}, "run_times": ["r²SCAN ground state and Kubo–Greenwood sums in our DFT code (102 atoms): 217 s on 16 vCPUs (AMD EPYC)."]}